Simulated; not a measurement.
{"formula": "Hf3NiAu2Zn3", "space_group": "P-62m", "property": "optical response and colour of a metal", "method": {"name": "r²SCAN", "program": "dft", "known_error": "In our tests on 21 metals, its reflectance near 633 nm missed the measured one by 4 percentage points in the median, but by 19 to 28 in copper, TiN and AuAl₂, and in an earlier test by 38 in VN."}, "notes": ["The spectrum is that of independent particles, without local fields or spin–orbit coupling. The free electrons' damping isn't calculated, but taken as 0.1 eV. The transitions between bands are smeared by 0.1 eV, and their lifetimes, which would smooth peaks and dips, are left out.", "A reflectance is a flat surface's at normal incidence, and the colour is that of its mirror reflection in daylight. They and ε are means over polarisations. The film is free-standing and has that mean ε, and the sunlight is AM1.5G. The sphere is far smaller than the wavelength, and a value for a range is a mean over photon energy. The dip is the lowest clear local minimum from 390 to 750 nm, and its place is only rough.", "r²SCAN puts the filled d bands of Au too high, so any transitions from them begin too low, in a true metal by some tenths of an eV.", "The lowest plasmon is taken as the first energy at which ε₁ rises through zero with an ε₂ under 2, or under 5 if that zero is sharp. The strongest peak of energy loss can lie far higher. Over 8 eV ε₁ often grazes zero, so the plasmon can be many eV wide, and another zero could have counted. Its energy hasn't been tested against measurement."], "values": {"unscreened_plasma_energy_of_free_electrons_eV": 3.41, "least_unscreened_plasma_energy_over_polarisations_eV": 1.86, "polarisation_of_plasmon_and_onset": "along c", "lowest_plasmon_eV": 14.73, "interband_onset_eV": null, "reflectance_percent": {"450 nm": 56, "550 nm": 56, "633 nm": 56, "650 nm": 56}, "permittivity_at_633_nm": {"ε1": 2.1, "ε2": 26}, "dip_in_reflectance": {"wavelength_nm": 520, "reflectance_percent": 53}, "interband_ε2": {"0.5 eV": 49, "0.75 eV": 41, "1 eV": 25, "1.25 eV": 21, "1.5 eV": 28, "2 eV": 26, "3 eV": 12, "5 eV": 9.7}, "colour_CIELAB": {"L*": 80, "a*": 1, "b*": 1, "C*": 2}, "sunlight_absorbed_by_an_opaque_piece_percent": 43, "daylight_through_a_10_nm_film_percent": 20, "width_of_hyperbolic_range_eV": 0.0, "absorption_of_a_small_sphere_in_water_um2_per_um3": {"400 to 700 nm": 15, "700 to 1350 nm": 4.8}, "mean_interband_ε2_from_800_to_2500_nm": 32}, "structure": {"cell": {"a": 7.031, "c": 3.563}, "sites": [["Hf", "3f", 0.3854, 0, 0], ["Ni", "1a", 0, 0, 0], ["Au", "2d", "1/3", "2/3", 0.5], ["Zn", "3g", 0.7531, 0, 0.5]], "relaxed_in": "r²SCAN", "starting_structure": "a calculated one from the Open Quantum Materials Database"}, "ground_state": {"method": "r²SCAN", "program": "dft", "energy_above_hull_meV_per_atom": 33, "magnetic_order": "none"}, "notes_on_the_results": {"notes": ["The free electrons' plasma energy is 3.41 eV (1.9 across c and 5.3 along c). The plasmon is given for light polarised along c, where the crystal conducts best. That polarisation's ε₁ first rises through zero at 1.20 eV, but with an ε₂ of 22 that is too damped to count as a plasmon. The lowest zero that is sharp, or has little loss, is the plasmon at 14.73 eV.", "Up to 8 eV, the mean ε₂ of the transitions between bands has a local peak of 29 at 1.6 eV. For light polarised along c, the ε₂ of the transitions between bands is already over 1 at 0.3 eV, the lowest energy that is looked at, so no onset is given. A clear window, in which it stays under 1 just above the plasmon, is looked for only where the plasmon lies under 5 eV.", "At 633 nm, depending on the polarisation, it reflects 59% across c and 52% along c, a contrast of 7 points.", "The absorption of a small sphere of it in water has no strong, clear peak between 0.5 and 5 eV, but rises to 46 μm² per μm³ by 5 eV. The sphere's plasmon needs ε₁ near −3.5 and a small ε₂.", "From 3.14 eV to 4.48 eV, ε₁ is negative for one polarisation and positive for another, and that is the widest of several such stretches. But to count as hyperbolic it has to be larger in size than ε₂ in both, and no such range is 0.05 eV wide. Within that stretch it comes nearest at 3.89 eV, where ε is −1.7 + 9.4i across c and 1.6 + 8.9i along c."]}, "run_times": {"this_property": ["r²SCAN single point with independent-particle optics (9 atoms, 432 k-points, 153 bands, k·p interpolation between the k-points): 2.0 min on 4 vCPUs (AMD EPYC)."]}}